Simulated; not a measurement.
{"formula": "Ca4PtZn3", "space_group": "Pmm2", "property": "plasma frequency and Fermi velocity", "method": {"name": "r²SCAN", "program": "The DFT code and BoltzTraP2 26.3.1", "known_error": "In our tests on 28 metals, its plasma frequencies missed the measured ones by 13% in the median and were mostly too high, most of all in the magnets Fe and FeSn, at 1.7 and 2.6 times the measured."}, "notes": ["BoltzTraP2 interpolated the bands from 1224 irreducible k-points. The sums over the Fermi surface are at 300 K, without spin–orbit coupling. The plasma frequency is Drude's, unscreened. All electrons are taken to have one mean free path λ, which isn't calculated. Correlations that make electrons heavier are left out."], "values": {"plasma_frequency_eV": 3.93, "rms_fermi_velocity_1e5_m_per_s": 4.68, "resistivity_times_mean_free_path_1e-16_ohm_m2": 16.6, "lowest_plasma_frequency_eV": 2.79, "highest_plasma_frequency_eV": 4.89, "resistivity_times_mean_free_path_along_best_axis_1e-16_ohm_m2": 11.3, "resistivity_times_mean_free_path_along_worst_axis_1e-16_ohm_m2": 29.2}, "structure": {"cell": {"a": 4.176, "b": 4.364, "c": 11.059}, "sites": [["Ca", "1a", 0, 0, 0], ["Ca", "1b", 0, 0.5, 0.3036], ["Ca", "1c", 0.5, 0, 0.5252], ["Ca", "1d", 0.5, 0.5, 0.7981], ["Pt", "1a", 0, 0, 0.7198], ["Zn", "1b", 0, 0.5, 0.5983], ["Zn", "1c", 0.5, 0, 0.2188], ["Zn", "1d", 0.5, 0.5, 0.0938]], "relaxed_in": "r²SCAN", "starting_structure": "a calculated one from the Alexandria database"}, "ground_state": {"method": "r²SCAN", "program": "dft", "energy_above_hull_meV_per_atom": 25, "magnetic_order": "none"}, "notes_on_the_results": {"notes": ["The plasma frequency is 4.89 eV along b, 3.83 along a and 2.79 along c, with a root mean square of 3.93. On their own k-mesh, these sums have 0.68 states per eV and atom at the Fermi level.", "The resistivity times λ is 11.3 × 10⁻¹⁶ Ω m² along b, 17.4 along a and 29.2 along c, with a harmonic mean of 16.6."]}, "run_times": {"this_property": ["r²SCAN single point with band energies (8 atoms, 240 k-points, bands at 72 k-points): 37 s on 4 vCPUs (AMD EPYC).", "r²SCAN single point with band energies, 6 runs (8 atoms, 240 k-points): from 13 s (bands at 320 k-points) to 47 s (bands at 1,224 k-points) on 16 vCPUs (AMD EPYC), summing to 2.4 min.", "BoltzTraP2, band interpolation and Boltzmann transport, 4 runs (8 atoms, 8 bands): from 4 s (448 irreducible k-points) to 12 s (1,224 irreducible k-points) on 4 vCPUs (AMD EPYC), summing to 28 s.", "Together these used 42 vCPU-minutes."]}}